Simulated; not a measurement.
{"formula": "CrPd5Au2", "space_group": "I4/mmm", "property": "optical response and colour of a metal", "method": {"name": "r²SCAN", "program": "dft", "known_error": "In our tests on 21 metals, its reflectance near 633 nm missed the measured one by 4 percentage points in the median, but by 19 to 28 in copper, TiN and AuAl₂, and in an earlier test by 38 in VN."}, "notes": ["The spectrum is that of independent particles, without local fields or spin–orbit coupling. The free electrons' damping isn't calculated, but taken as 0.1 eV. The transitions between bands are smeared by 0.1 eV, and their lifetimes, which would smooth peaks and dips, are left out.", "A reflectance is a flat surface's at normal incidence, and the colour is that of its mirror reflection in daylight. They and ε are means over polarisations. The film is free-standing and has that mean ε, and the sunlight is AM1.5G. The sphere is far smaller than the wavelength, and a value for a range is a mean over photon energy.", "r²SCAN puts the filled d bands of Au too high, so any transitions from them begin too low, in a true metal by some tenths of an eV. These are the figures of the magnetic order that is given, and can change much with that order. The plasma energy and colour can be far off if the moments are false.", "The lowest plasmon is taken as the first energy at which ε₁ rises through zero with an ε₂ under 2, or under 5 if that zero is sharp.", "The remaining notes are on the crystal's structure and ground state.", "r²SCAN puts the magnetic metals Cr, Fe and Co too low in energy beside many of their compounds, so one that has been made can seem unstable, most of all where that element is among its competing phases.", "r²SCAN can give a metal moments that are too large, or that the real one lacks, and can choose the wrong order."], "values": {"unscreened_plasma_energy_of_free_electrons_eV": 5.39, "least_unscreened_plasma_energy_over_polarisations_eV": 5.18, "polarisation_of_plasmon_and_onset": "none, as they are those of the mean ε", "lowest_plasmon_eV": null, "interband_onset_eV": null, "reflectance_percent": {"450 nm": 53, "550 nm": 58, "633 nm": 64, "650 nm": 65}, "permittivity_at_633_nm": {"ε1": -9.2, "ε2": 15}, "interband_ε2": {"0.5 eV": 73, "0.75 eV": 45, "1 eV": 37, "1.25 eV": 30, "1.5 eV": 21, "2 eV": 14, "3 eV": 12, "5 eV": 6.1}, "plasmonic_quality_−ε1/ε2_at_633_nm": 0.62, "colour_CIELAB": {"L*": 81, "a*": 2, "b*": 5, "C*": 5}, "sunlight_absorbed_by_an_opaque_piece_percent": 32, "daylight_through_a_10_nm_film_percent": 30, "width_of_hyperbolic_range_eV": 0.0, "absorption_of_a_small_sphere_in_water_um2_per_um3": {"400 to 700 nm": 20, "700 to 1350 nm": 4.1}, "mean_interband_ε2_from_800_to_2500_nm": 38}, "structure": {"cell": {"a": 5.631, "c": 7.829}, "sites": [["Cr", "2a", 0, 0, 0], ["Pd", "2b", 0, 0, 0.5], ["Pd", "8f", 0.25, 0.25, 0.25], ["Au", "4c", 0, 0.5, 0]], "relaxed_in": "r²SCAN", "starting_structure": "a calculated one from the Alexandria database"}, "ground_state": {"method": "r²SCAN", "program": "dft", "energy_above_hull_meV_per_atom": 11, "magnetic_order": "ferromagnetic"}, "notes_on_the_results": {"notes": ["The free electrons' plasma energy is 5.39 eV (5.5 across c and 5.2 along c). The mean ε₁ first rises through zero at 7.82 eV, but with an ε₂ of 2.5 that is too damped to count as a plasmon. With such a loss a zero counts only if its width is under a fifth of its energy, and this one's width is 5.31 eV. The mean ε has no plasmon up to 24 eV.", "The mean ε₂ of the transitions between bands is already over 1 at 0.3 eV, the lowest energy that is looked at, so no onset is given.", "The absorption of a small sphere of it in water has no strong, clear peak between 0.5 and 5 eV, but rises to 82 μm² per μm³ by 5 eV. The sphere's plasmon needs ε₁ near −3.5 and a small ε₂."]}, "run_times": {"this_property": ["r²SCAN single point with independent-particle optics (8 atoms, 1,024 k-points, 143 bands, k·p interpolation between the k-points, spin-polarised): 1.7 min on 16 vCPUs (AMD EPYC)."]}}